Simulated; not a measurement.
{"formula": "BeAl2O4", "space_group": "Pnma", "property": "the electronic and static permittivities, Born charges and optical vibrations at Γ", "method": {"name": "the dielectric response, starting from the crystal as relaxed in r²SCANh", "program": "our DFT code", "run_in": "r²SCANh", "as_run": ["Our DFT code calculated the response to a field and the vibrations at Γ by perturbation theory in r²SCANh, for the relaxed crystal. The force constants come from a coarser k-mesh than usual, and are corrected by the change that r²SCAN shows between the two."], "by_quantity": ["birefringence: r²SCANh, of the electrons alone, at long wavelengths; in size", "refractive index: r²SCANh, of the electrons alone, at long wavelengths"], "in_general": "Perturbation theory gives the electronic permittivity and, except in most magnets, the Born charges. Where it can't take the ground state's functional, another stands in. Harmonic vibrations give the ions' part. Against measurements, r²SCAN's electronic permittivity was typically 5% off (HSE06's 2%), at worst 31% high or 66% low, and the top frequency 3%. Across 120 crystals, r²SCAN's static permittivity was typically 4% off below 20, and 21% above. Our DFT code gives the electrons' response and force constants. A repeat uses VASP. Our own scripts take slopes where runs give only forces or Berry phases, impose symmetry and sum rules, find the modes, and apply Gonze and Lee's formulas."}, "notes": ["Our DFT code calculated the response to a field and the vibrations at Γ by perturbation theory in r²SCANh, for the relaxed crystal. The force constants come from a coarser k-mesh than usual, and are corrected by the change that r²SCAN shows between the two."], "values": {"electronic_permittivity": 2.93, "static_permittivity": 8.6, "refractive_index": 1.712, "birefringence": 0.005, "lowest_optical_vibration_at_Γ_in_cm⁻¹": 163, "highest_vibration_at_Γ_without_the_longitudinal_shift_in_cm⁻¹": 985, "highest_vibration_at_Γ_with_the_longitudinal_shift_in_cm⁻¹": 1113}, "structure": {"cell": {"a": 9.376, "b": 5.458, "c": 4.41}, "sites": [["Be", "4c", 0.0925, 0.25, 0.4327], ["Al", "4a", 0, 0, 0], ["Al", "4c", 0.2725, 0.25, 0.9948], ["O", "4c", 0.0902, 0.25, 0.7867], ["O", "4c", 0.4332, 0.25, 0.2411], ["O", "8d", 0.1633, 0.0156, 0.2566]], "relaxed_in": "r²SCANh", "starting_structure": "a measured one from the Crystallography Open Database"}, "notes_on_the_results": {"notes": ["Electronic permittivity ε∞, with the ions held: 2.93 along a, 2.94 along b and 2.93 along c, with a mean of 2.93. Well below the gap and above the vibrations, the mean gives a refractive index of 1.712, and the birefringence is 0.005.", "Born charges in e, as means over directions: Be +1.77 (principal values +1.63, +1.72 and +1.98), Al1 +2.85 (principal values +2.68, +2.72 and +3.15), Al2 +3.06, O1 −1.92 (principal values −2.18, −1.79 and −1.79), O2 −1.92 (principal values −2.21, −1.80 and −1.76), O3 −1.92 (principal values −2.21, −1.81 and −1.74).", "Static permittivity, with the ions free and the cell held: 9.06 along a, 8.82 along b and 8.05 along c, with a mean of 8.64. Of the 5.71 that the ions add to the mean, 0.85 comes from the vibration at 502 cm⁻¹ (kinetic energy 65% Al, 24% O and 12% Be), 0.67 from that at 530 cm⁻¹ (65% O and 33% Al) and 0.59 from that at 434 cm⁻¹ (56% Al, 28% O and 16% Be). The lowest vibration that adds 0.1 or more is at 361 cm⁻¹ (75% Al and 20% O), and adds 0.32. The polar vibrations' mean frequency, weighted by what each adds and taken over inverse squares, is 491 cm⁻¹.", "Optical vibrations at Γ, without the longitudinal shift, run from 163 to 985 cm⁻¹, and number 81. The lowest one's kinetic energy is 48% Al and 44% O, and the highest one's 78% Be and 17% O. With the field that a long polar wave brings, the highest frequency in any direction is 1113 cm⁻¹, and that vibration's kinetic energy is 60% Be and 34% O."]}, "run_times": {"this_calculation": ["Our DFT code, r²SCANh DFPT Γ-point phonons with their ground state (28 atoms, 18 k-points): 16 min on 16 vCPUs (Intel Xeon).", "Our DFT code, r²SCAN DFPT Γ-point phonons with their ground state, 2 runs (28 atoms): 48 s (18 k-points) and 3.1 min (48 k-points) on 16 vCPUs (AMD EPYC).", "Our DFT code, r²SCANh single point (28 atoms, 12 k-points): 36 s on 16 vCPUs (AMD EPYC).", "Our DFT code, r²SCANh DFPT permittivity and Born charges with their ground state (28 atoms, 12 k-points): 5.3 min on 16 vCPUs (Intel Xeon).", "Together these used 6.8 vCPU-hours."]}}